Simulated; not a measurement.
{"formula": "LuBiO3", "space_group": "Pnma", "property": "Raman spectrum", "method": {"name": "harmonic modes at Γ, from force constants, Born charges and Raman tensors by perturbation theory in r²SCAN, with Placzek's formula for a powder's areas at 532 nm and 300 K, off resonance", "program": "The DFT code, with our own scripts for the modes, their symmetries and their areas", "known_error": "In our tests on 40 insulators, half of 110 measured Raman lines were met within 1.4%, and nine in ten within 7%; the line of largest area was the one that is measured strongest in 8 of 10 crystals (whose spectra we took from memory), and no efficiency was set against a measured one."}, "notes": ["Strongest means of largest area. Widths aren't calculated, and a narrow line may stand taller.", "Only a few kinds of bond are examined in naming a mode's motion, so it may also stretch others.", "The vibrations are calculated without spin–orbit coupling, which can shift them with such heavy atoms.", "The remaining notes are on the crystal's structure and ground state.", "With spin–orbit coupling a gap in r²SCAN is usually too narrow, so it needn't be nearer the real one than the gap without."], "caution": "Some of these results are doubtful; see the notes after them.", "values": {"lines_allowed_by_symmetry": 24, "strongest_line_cm-1": 395, "strongest_line_percent_of_area": 25, "strongest_line_efficiency_1e-9_per_cm_per_sr": 580, "total_efficiency_1e-9_per_cm_per_sr": 2300, "lines": [{"frequency_cm-1": 80, "symmetry": "B3g", "area_percent_of_strongest": "<1", "kinetic_energy_and_motion": "Bi 88%"}, {"frequency_cm-1": 88, "symmetry": "Ag", "area_percent_of_strongest": 63, "kinetic_energy_and_motion": "Bi 98%"}, {"frequency_cm-1": 96, "symmetry": "B2g", "area_percent_of_strongest": 20, "kinetic_energy_and_motion": "Bi 97%"}, {"frequency_cm-1": 102, "symmetry": "B1g", "area_percent_of_strongest": 15, "kinetic_energy_and_motion": "Bi 87%"}, {"frequency_cm-1": 109, "symmetry": "B2g", "area_percent_of_strongest": "<1", "kinetic_energy_and_motion": "Bi 97%"}, {"frequency_cm-1": 118, "symmetry": "Ag", "area_percent_of_strongest": 20, "kinetic_energy_and_motion": "Bi 94%"}, {"frequency_cm-1": 220, "symmetry": "B1g", "area_percent_of_strongest": "<1", "kinetic_energy_and_motion": "O 93%"}, {"frequency_cm-1": 232, "symmetry": "Ag", "area_percent_of_strongest": 23, "kinetic_energy_and_motion": "O 99%"}, {"frequency_cm-1": 245, "symmetry": "B3g", "area_percent_of_strongest": "<1", "kinetic_energy_and_motion": "O 89%"}, {"frequency_cm-1": 266, "symmetry": "B2g", "area_percent_of_strongest": 16, "kinetic_energy_and_motion": "O 99%"}, {"frequency_cm-1": 271, "symmetry": "Ag", "area_percent_of_strongest": 2, "kinetic_energy_and_motion": "O 97%"}, {"frequency_cm-1": 297, "symmetry": "B2g", "area_percent_of_strongest": "<1", "kinetic_energy_and_motion": "O 98%"}, {"frequency_cm-1": 381, "symmetry": "B1g", "area_percent_of_strongest": "<1", "kinetic_energy_and_motion": "O 97%; stretches Lu–O and Bi–O"}, {"frequency_cm-1": 386, "symmetry": "B2g", "area_percent_of_strongest": 8, "kinetic_energy_and_motion": "O 98%; stretches Bi–O"}, {"frequency_cm-1": 395, "symmetry": "Ag", "area_percent_of_strongest": 100, "kinetic_energy_and_motion": "O 100%; stretches Lu–O and Bi–O"}, {"frequency_cm-1": 408, "symmetry": "B3g", "area_percent_of_strongest": "<1", "kinetic_energy_and_motion": "O 99%; stretches Bi–O"}, {"frequency_cm-1": 420, "symmetry": "Ag", "area_percent_of_strongest": 14, "kinetic_energy_and_motion": "O 97%; stretches Bi–O"}, {"frequency_cm-1": 449, "symmetry": "B1g", "area_percent_of_strongest": 2, "kinetic_energy_and_motion": "O 100%; stretches Lu–O"}, {"frequency_cm-1": 456, "symmetry": "B3g", "area_percent_of_strongest": 14, "kinetic_energy_and_motion": "O 100%; stretches Lu–O"}, {"frequency_cm-1": 474, "symmetry": "Ag", "area_percent_of_strongest": 94, "kinetic_energy_and_motion": "O 99%; stretches Lu–O"}, {"frequency_cm-1": 506, "symmetry": "B2g", "area_percent_of_strongest": 1, "kinetic_energy_and_motion": "O 99%; stretches Bi–O"}, {"frequency_cm-1": 562, "symmetry": "B2g", "area_percent_of_strongest": "<1", "kinetic_energy_and_motion": "O 100%; stretches Lu–O"}, {"frequency_cm-1": 565, "symmetry": "B1g", "area_percent_of_strongest": "<1", "kinetic_energy_and_motion": "O 98%; stretches Lu–O"}, {"frequency_cm-1": 576, "symmetry": "B3g", "area_percent_of_strongest": "<1", "kinetic_energy_and_motion": "O 100%; stretches Lu–O"}], "optical_modes_by_where_symmetry_allows_them": {"Raman": "7Ag + 5B1g + 7B2g + 5B3g", "infrared": "9B1u + 7B2u + 9B3u", "neither Raman nor infrared": "8Au"}, "mean_electronic_permittivity": 5.32}, "structure": {"cell": {"a": 6.122, "b": 8.282, "c": 5.683}, "sites": [["Lu", "4a", 0, 0, 0], ["Bi", "4c", 0.0333, 0.25, 0.4878], ["O", "4c", 0.4538, 0.25, 0.639], ["O", "8d", 0.1828, 0.5635, 0.669]], "relaxed_in": "r²SCAN", "starting_structure": "a calculated one from the Open Quantum Materials Database"}, "ground_state": {"method": "r²SCAN", "program": "dft", "energy_above_hull_meV_per_atom": 36, "magnetic_order": "none"}, "notes_on_the_results": {"notes": ["The line at 474 cm⁻¹ is 94% as strong as the strongest, so a small error could make them change places.", "In the vibration at 395 cm⁻¹, with the largest move of an atom taken as 0.1 Å, the first-order changes of length include +0.04 to +0.07 Å for Bi–O (2.18 to 2.22 Å long, and changing most at 2.22) and −0.08 to +0.03 Å for Lu–O (2.23 to 2.25 Å long, and changing most at 2.25).", "For the three strongest lines, the sites with at least 15% of the kinetic energy are: O2 (94%) in the Ag line at 395 cm⁻¹; O2 (95%) in the Ag line at 474 cm⁻¹; Bi (98%) in the Ag line at 88 cm⁻¹. An element's sites are numbered in the structure's order.", "A separate calculation of its harmonic spectrum, by frozen waves, found no imaginary mode at its own wavevectors.", "The remaining notes are on the crystal's structure and ground state.", "Without spin–orbit coupling, a wide gap in r²SCAN of an oxide of Bi is typically within about 10% of the measured edge of absorption."]}, "run_times": {"this_property": ["r²SCAN DFPT Γ-point phonons, permittivity and Born charges with their ground state (20 atoms, 36 k-points, further k-points of its own for the field's response): 74 s on 16 vCPUs (AMD EPYC).", "r²SCAN DFPT Raman tensors and χ⁽²⁾ with their ground state (20 atoms, 18 k-points, 48-point k-mesh for the density and further k-points of its own for the field's response): 81 s on 16 vCPUs (AMD EPYC).", "Together these used 41 vCPU-minutes."]}}